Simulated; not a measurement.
{"material": "amorphous SiO₂/largely crystalline HfO₂ with an oxide layer of 75% Sr and 25% Y", "family": "dipole layers between amorphous silica and largely crystalline hafnia", "design": {"dopant": "Y", "codopant": "Sr", "share": 75}, "added_cations_1e14_per_cm2": {"Sr": 5.44, "Y": 1.81}, "method": "Learned potentials made this structure. NEP89 quenched the two films, and PET-MAD relaxed them, and then, with every mass set to 25 u, melted the middle of the stack at 5000 K, held it at 3200 K for 4.5 ps, cooled it to 1400 K in 9 ps and then to 100 K, and relaxed it. r²SCAN at 500 eV (PAW, Γ point, dipole correction) then relaxed it for up to 12 steps, towards 0.12 eV/Å. Atoms tagged 0 stayed where the potentials put them, and those tagged 2 moved as one body. The undoped stacks' and crystalline oxides' values were calculated beforehand in the DFT code, with the same PAW files. A threshold shift is the vacuum step of a blank, which is the same stack with a layer of HfO₂, less this stack's.", "check_against_measurements": "This method missed its check: for six elements, differences between mean shifts were 0.32 V off, where 0.25 was allowed and predicting no change gives 0.44. That supports a large change's direction, and not its size. The other quantities are unchecked. Measured with Sr alone, in other stacks: the most negative of five caps of unknown dose (Kirsch et al., Applied Physics Letters, 2008), whose shifts were 0.25 to 0.6 V in size (Sivasubramani et al., VLSI Symposium 2007). Measured with Y alone, in other stacks: −0.14 V for 0.1 nm of its oxide, and −0.22 V for 0.7 nm (Zheng et al., IEEE Transactions on Electron Devices, 2022).", "limits": "There is no silicon channel, gate metal or fixed charge, and the layer was put at the interface by hand. The potentials have no explicit long-range electrostatics. PET-MAD's energies favour large dipoles more than r²SCAN's do, so it probably exaggerates differences between layers. The slab's free faces can set its gap. The melt's height is fixed by an assumed volume for each oxide, which the added thickness mostly repeats.", "note": "This is one small glass. Its step scatters from glass to glass by 0.6 to 1.2 V, depending on the layer, so only the mean of many is a prediction. A state's shares are as the DFT code divides it among the atoms, and another division would give other shares.", "zero_of_the_shifts": "The blank only adds HfO₂ to HfO₂, which should shift nothing, yet its vacuum step lies 0.26 ± 0.05 V from that of the stack with no layer, for an unknown cause. So the zero of these shifts is unsure by about that much, and those from the blank were mostly more negative than the measured ones.", "threshold_shift_of_all_cells_V": {"mean": -1.021, "standard_error": 0.069, "cells": 126, "mean_from_the_stack_with_no_layer": -0.76}, "r2SCAN": {"vacuum_step_hafnia_less_silica_eV": -0.662, "slab_gap_eV": 4.071, "highest_filled_state_shares": {"O": 0.95, "Si": 0.0, "Hf": 0.05, "Sr": 0.0, "Y": 0.0}, "lowest_empty_state_shares": {"O": 0.52, "Si": 0.04, "Hf": 0.18, "Sr": 0.08, "Y": 0.18}, "threshold_shift_V": -0.982, "largest_force_left_eV_per_angstrom": 0.266, "dopants": {"Sr": {"effective_coordination_number": 5.57, "oxygen_bond_angstrom": 2.565, "share_of_its_oxygens_on_Si": 0.43, "share_of_its_oxygens_on_Hf": 0.57}, "Y": {"effective_coordination_number": 5.28, "oxygen_bond_angstrom": 2.266, "share_of_its_oxygens_on_Si": 0.2, "share_of_its_oxygens_on_Hf": 0.9}}, "Si_O_Si_bridges": 45, "oxygens_on_one_Si": 7, "O_O_bonds": 0}, "structure_from_the_learned_potentials": {"cell_angstrom": [10.5, 10.5, 29.0], "elements": "O Si Si O O Si Si O O Si O O Si O O O O O Si O O O O O O O O O Si O O Si O O O Si Si O O O Si O O O Si O O Si O O Si Si Si O Si O O O O Si O O Si Si Si O Si Si O O O O O O Hf O Hf Hf O O O O Hf Hf O Hf O O O O O O Hf Hf O O Hf Hf O O Hf O O Hf Hf O O O O Hf Hf O O Hf O O Hf O O O O O Hf O O Hf O Hf O Hf O O O O Hf O O O Hf O O O O Hf Sr O Sr O Y O O O O O Sr O Sr O Sr Sr Y", "tags": "01110100000101101000111101010101000000001111011110100011100101011101100111221122212122111222121122112212222111121121112212121211122222121122112111111111111111111", "positions_angstrom": [[0.079, 10.281, 7.676], [9.093, 1.85, 10.911], [7.552, 5.769, 10.918], [1.058, 3.727, 9.838], [1.404, 2.57, 7.472], [6.777, 3.205, 9.2], [5.028, 10.358, 7.04], [2.867, 2.865, 5.362], [10.083, 4.404, 7.695], [9.795, 4.608, 6.084], [2.537, 8.238, 8.444], [8.069, 2.48, 9.856], [1.362, 2.436, 5.85], [8.599, 6.773, 10.116], [4.003, 0.409, 10.778], [9.0, 10.304, 5.516], [6.124, 6.62, 11.232], [5.268, 10.115, 8.619], [1.043, 3.939, 8.272], [8.203, 4.44, 5.733], [8.541, 9.212, 9.135], [8.252, 1.009, 11.997], [10.209, 2.776, 11.567], [0.264, 8.522, 10.13], [4.459, 1.349, 6.736], [2.806, 2.669, 15.751], [0.972, 0.906, 5.46], [4.357, 8.313, 10.424], [0.024, 10.211, 6.038], [1.46, 4.785, 12.192], [4.045, 9.175, 6.507], [4.394, 2.037, 11.126], [6.815, 3.069, 7.516], [0.403, 8.743, 5.517], [2.076, 5.134, 7.877], [9.358, 0.05, 8.728], [3.682, 5.298, 8.099], [0.218, 3.483, 5.323], [10.279, 6.094, 5.634], [7.656, 1.917, 5.397], [4.594, 6.708, 10.725], [8.143, 5.498, 12.365], [4.961, 2.169, 12.604], [1.524, 2.44, 13.11], [0.621, 7.326, 6.257], [4.217, 5.597, 9.607], [2.906, 2.757, 11.084], [5.055, 9.791, 10.18], [6.429, 9.885, 10.991], [2.228, 7.192, 6.046], [9.111, 8.274, 10.31], [4.264, 2.882, 6.208], [7.805, 0.562, 6.262], [8.265, 0.832, 7.807], [0.379, 1.644, 13.992], [5.412, 2.559, 9.897], [7.019, 4.72, 9.775], [6.435, 10.212, 6.257], [4.238, 3.925, 7.465], [1.936, 6.302, 11.77], [4.31, 6.599, 7.345], [1.665, 6.496, 10.167], [3.308, 7.849, 7.055], [1.321, 3.259, 11.445], [1.181, 7.611, 9.1], [9.977, 0.772, 10.023], [7.058, 3.302, 5.945], [7.596, 10.039, 12.139], [3.591, 6.311, 11.962], [5.545, 3.432, 5.328], [0.199, 7.421, 7.841], [0.35, 0.091, 13.464], [2.246, 9.619, 16.432], [4.276, 3.692, 19.942], [4.178, 3.81, 22.151], [0.296, 3.813, 23.625], [4.113, 5.502, 18.985], [9.047, 2.614, 16.1], [5.593, 5.565, 21.668], [3.064, 5.56, 21.863], [2.738, 0.309, 23.674], [1.516, 0.133, 18.969], [6.841, 2.059, 23.251], [0.292, 5.811, 19.466], [8.315, 5.561, 21.863], [6.842, 9.059, 23.252], [9.658, 6.072, 17.887], [0.04, 4.025, 16.162], [9.885, 9.271, 17.603], [7.987, 7.309, 23.675], [5.547, 3.813, 23.623], [5.591, 2.063, 21.666], [6.09, 5.054, 16.594], [1.593, 9.058, 23.253], [7.996, 0.714, 16.213], [10.089, 3.89, 19.948], [1.592, 5.559, 23.254], [4.179, 7.31, 22.152], [9.49, 0.311, 19.985], [4.128, 4.542, 17.165], [1.592, 2.059, 23.251], [0.296, 0.313, 23.625], [2.148, 5.72, 15.286], [9.43, 3.81, 22.151], [9.428, 7.312, 22.152], [0.296, 7.315, 23.627], [0.342, 2.064, 21.668], [2.013, 5.242, 18.578], [9.5, 2.486, 14.137], [3.694, 7.09, 15.534], [1.968, 4.249, 16.735], [3.065, 9.059, 21.863], [7.401, 8.824, 18.086], [8.683, 7.52, 17.033], [7.988, 0.309, 23.674], [4.243, 1.014, 17.563], [8.153, 0.226, 18.121], [1.686, 2.622, 18.185], [2.737, 7.307, 23.676], [3.064, 2.062, 21.862], [1.542, 7.725, 19.307], [8.314, 9.061, 21.863], [2.339, 1.114, 16.978], [2.738, 3.809, 23.677], [9.497, 7.427, 20.067], [9.428, 0.311, 22.15], [4.205, 0.18, 20.072], [4.955, 1.804, 19.337], [5.008, 5.698, 14.908], [4.177, 0.311, 22.15], [5.546, 0.314, 23.624], [0.343, 5.565, 21.669], [8.314, 2.061, 21.861], [5.546, 7.313, 23.627], [0.19, 9.125, 19.504], [0.343, 9.063, 21.667], [7.32, 3.586, 16.169], [9.614, 7.712, 15.293], [6.843, 5.559, 23.253], [5.593, 9.063, 21.668], [4.286, 7.285, 20.026], [6.772, 1.359, 18.911], [7.988, 3.809, 23.676], [0.272, 2.033, 19.474], [6.667, 7.269, 13.766], [1.287, 7.419, 12.686], [1.712, 9.73, 11.782], [7.225, 6.606, 16.062], [0.29, 9.51, 15.49], [4.579, 8.544, 14.621], [7.074, 9.69, 13.578], [4.011, 7.298, 17.437], [9.509, 1.877, 17.965], [0.583, 1.264, 15.638], [3.603, 3.844, 13.734], [6.106, 5.582, 18.521], [10.221, 5.534, 14.1], [8.716, 8.877, 11.751], [5.696, 0.216, 15.151], [6.806, 7.418, 19.985], [3.336, 8.932, 18.823]]}, "structure_after_r2SCAN": {"cell_angstrom": [10.5, 10.5, 29.0], "elements": "O Si Si O O Si Si O O Si O O Si O O O O O Si O O O O O O O O O Si O O Si O O O Si Si O O O Si O O O Si O O Si O O Si Si Si O Si O O O O Si O O Si Si Si O Si Si O O O O O O Hf O Hf Hf O O O O Hf Hf O Hf O O O O O O Hf Hf O O Hf Hf O O Hf O O Hf Hf O O O O Hf Hf O O Hf O O Hf O O O O O Hf O O Hf O Hf O Hf O O O O Hf O O O Hf O O O O Hf Sr O Sr O Y O O O O O Sr O Sr O Sr Sr Y", "tags": "01110100000101101000111101010101000000001111011110100011100101011101100111221122212122111222121122112212222111121121112212121211122222121122112111111111111111111", "positions_angstrom": [[0.079, 10.281, 7.676], [9.108, 1.883, 10.872], [7.548, 5.797, 10.847], [1.112, 3.663, 9.816], [1.404, 2.57, 7.472], [6.788, 3.232, 9.188], [5.028, 10.358, 7.04], [2.867, 2.865, 5.362], [10.083, 4.404, 7.695], [9.795, 4.608, 6.084], [2.537, 8.238, 8.444], [8.074, 2.529, 9.839], [1.362, 2.436, 5.85], [8.646, 6.787, 10.116], [4.053, 0.442, 10.784], [9.0, 10.304, 5.516], [6.124, 6.66, 11.146], [5.268, 10.115, 8.619], [1.043, 3.939, 8.272], [8.203, 4.44, 5.733], [8.558, 9.222, 9.175], [8.258, 1.005, 11.926], [10.173, 2.87, 11.513], [0.286, 8.548, 10.166], [4.459, 1.349, 6.736], [2.711, 2.749, 15.518], [0.972, 0.906, 5.46], [4.331, 8.353, 10.44], [0.024, 10.211, 6.038], [1.473, 4.742, 12.154], [4.045, 9.175, 6.507], [4.429, 2.06, 11.129], [6.815, 3.069, 7.516], [0.403, 8.743, 5.517], [2.076, 5.134, 7.877], [9.358, 0.05, 8.728], [3.682, 5.298, 8.099], [0.218, 3.483, 5.323], [10.279, 6.094, 5.634], [7.656, 1.917, 5.397], [4.58, 6.737, 10.695], [8.078, 5.494, 12.312], [4.974, 2.12, 12.636], [1.531, 2.332, 12.948], [0.621, 7.326, 6.257], [4.215, 5.604, 9.599], [3.006, 2.862, 11.085], [5.067, 9.812, 10.169], [6.455, 9.881, 10.93], [2.228, 7.192, 6.046], [9.155, 8.294, 10.352], [4.264, 2.882, 6.208], [7.805, 0.562, 6.262], [8.265, 0.832, 7.807], [0.394, 1.515, 13.827], [5.448, 2.589, 9.92], [7.017, 4.771, 9.691], [6.435, 10.212, 6.257], [4.238, 3.925, 7.465], [1.899, 6.258, 11.715], [4.31, 6.599, 7.345], [1.62, 6.471, 10.125], [3.308, 7.849, 7.055], [1.337, 3.209, 11.42], [1.164, 7.656, 9.113], [9.979, 0.838, 9.967], [7.058, 3.302, 5.945], [7.578, 10.062, 12.108], [3.554, 6.344, 11.911], [5.545, 3.432, 5.328], [0.199, 7.421, 7.841], [0.463, -0.032, 13.303], [2.266, 9.621, 16.365], [4.135, 3.808, 19.64], [4.028, 3.932, 21.83], [0.146, 3.935, 23.305], [4.003, 5.604, 18.69], [8.893, 2.72, 15.811], [5.443, 5.687, 21.347], [2.913, 5.682, 21.542], [2.587, 0.431, 23.353], [1.391, 0.265, 18.693], [6.691, 2.182, 22.931], [0.174, 5.937, 19.155], [8.165, 5.683, 21.543], [6.692, 9.181, 22.931], [9.575, 6.155, 17.549], [-0.038, 4.063, 15.848], [9.778, 9.399, 17.289], [7.837, 7.431, 23.354], [5.396, 3.935, 23.302], [5.44, 2.185, 21.345], [5.975, 5.236, 16.328], [1.442, 9.18, 22.932], [7.711, 0.959, 15.988], [9.952, 4.016, 19.622], [1.442, 5.681, 22.933], [4.029, 7.433, 21.832], [9.359, 0.438, 19.67], [4.035, 4.665, 16.842], [1.442, 2.182, 22.931], [0.146, 0.435, 23.304], [2.052, 5.849, 15.094], [9.279, 3.932, 21.831], [9.278, 7.434, 21.831], [0.145, 7.437, 23.307], [0.191, 2.186, 21.347], [1.905, 5.358, 18.293], [9.483, 2.294, 13.952], [3.544, 7.224, 15.212], [1.864, 4.314, 16.489], [2.914, 9.181, 21.543], [7.303, 8.98, 17.859], [8.587, 7.662, 16.814], [7.837, 0.431, 23.353], [4.217, 1.186, 17.248], [8.012, 0.38, 17.85], [1.605, 2.733, 17.947], [2.587, 7.429, 23.355], [2.914, 2.184, 21.542], [1.406, 7.839, 18.987], [8.164, 9.183, 21.542], [2.269, 1.189, 16.788], [2.588, 3.932, 23.356], [9.356, 7.555, 19.723], [9.278, 0.433, 21.829], [4.069, 0.308, 19.747], [4.86, 1.934, 19.063], [4.939, 5.924, 14.602], [4.027, 0.433, 21.83], [5.395, 0.437, 23.303], [0.193, 5.687, 21.348], [8.164, 2.184, 21.541], [5.395, 7.436, 23.306], [0.073, 9.252, 19.208], [0.192, 9.186, 21.347], [7.246, 3.832, 15.782], [9.467, 7.784, 15.045], [6.692, 5.681, 22.932], [5.442, 9.186, 21.348], [4.146, 7.385, 19.706], [6.694, 1.498, 18.734], [7.838, 3.931, 23.355], [0.133, 2.159, 19.176], [6.772, 7.354, 13.589], [1.22, 7.318, 12.671], [2.398, 9.475, 12.255], [7.046, 6.85, 15.902], [0.376, 9.415, 15.29], [3.928, 8.776, 14.049], [6.941, 9.77, 13.518], [3.991, 7.414, 17.094], [9.396, 2.0, 17.644], [0.621, 1.168, 15.456], [3.597, 3.943, 13.59], [5.998, 5.66, 18.269], [10.153, 5.632, 13.924], [8.647, 8.832, 11.793], [5.522, 0.659, 14.798], [6.654, 7.547, 19.694], [3.231, 9.023, 18.493]]}, "run_times": ["melt and quench of 2 cells with the learned potential PET-MAD, 64 runs (161 atoms): 2,506 to 7,075 s each on 4 vCPUs (AMD EPYC, Intel Xeon).", "r²SCAN relaxation, 128 runs (161 atoms): 135 to 1,122 s each on 16 vCPUs (AMD EPYC, Intel Xeon).", "HSE06 single point, 4 runs (161 atoms): 545 to 1,214 s each on 16 vCPUs (AMD EPYC, Intel Xeon)."]}